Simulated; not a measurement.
{"formula": "BiAuO3", "space_group": "Pbcm", "property": "electronic permittivity and Born charges", "method": {"name": "HSE06 perturbation theory, with the ions held, on the structure from r²SCAN", "program": "dft", "known_error": "In our tests of HSE06 on 19 crystals without moments, the electronic permittivity was typically 2% from the measured one, and at worst 35% too low."}, "notes": ["The indices and the reflectance, at normal incidence, hold well below the gap and above the vibrations, and the polarisability is by Clausius and Mossotti's relation. A single permittivity is a mean over directions, and the single index and the reflectance follow from the mean electronic permittivity. The principal indices are listed lowest first, and the birefringence is their spread.", "Tensors have x along a and y in the plane of a and b, and a Born tensor is that of the atom at its site's listed position, with a row for each direction of the field. An element's sites are numbered in the structure's order.", "The structure's stability wasn't tested in HSE06.", "The values leave out spin–orbit coupling."], "caution": "Some of these results are doubtful; see the notes after them.", "structure": {"cell": {"a": 4.057, "b": 13.06, "c": 5.599}, "sites": [["Bi", "4d", 0.2044, 0.0765, 0.25], ["Au", "4d", 0.4119, 0.8293, 0.25], ["O", "4c", 0.3461, 0.25, 0], ["O", "8e", 0.2299, 0.5732, 0.5109]], "relaxed_in": "r²SCAN", "starting_structure": "a guess, made by putting other elements into another crystal's structure, and relaxing or resizing it with learned potentials"}, "values": {"electronic_permittivity": 6.22, "refractive_index": 2.49, "principal_refractive_indices": [2.272, 2.515, 2.678], "birefringence": 0.406, "reflectance_below_the_gap": 0.183, "electronic_polarisability_Å3_per_formula_unit": 11.2, "electronic_permittivity_tensor": [[5.16, 0, 0], [0, 6.32, 0], [0, 0, 7.17]], "born_charges_e": [{"site": "Bi", "mean": 5.01, "tensor": [[4.95, 0.7, 0], [-0.07, 4.89, 0], [0, 0, 5.18]]}, {"site": "Au", "mean": 2.09, "tensor": [[0.72, -1.28, 0], [-1.68, 2.34, 0], [0, 0, 3.22]]}, {"site": "O1", "mean": -1.95, "tensor": [[-0.96, 0, 0], [0, -2.51, -0.35], [0, -0.46, -2.38]]}, {"site": "O2", "mean": -2.57, "tensor": [[-2.36, -0.27, -0.64], [-0.68, -2.36, -0.23], [-1.02, -0.19, -3.01]]}]}, "ground_state": {"method": "r²SCAN", "program": "dft", "energy_above_hull_meV_per_atom": 5, "magnetic_order": "none"}, "notes_on_the_results": {"notes": ["Where the gap without exact exchange is narrow or closed, as it is here, HSE06's electronic permittivity can be far off. In our test on PbS, as HSE06 relaxed it, it was 24% too low.", "The remaining notes are on the crystal's structure and ground state.", "In our tests on compounds of Rh, Ir, Pd, Pt or Au with oxygen or a halogen, so narrow a gap in r²SCAN was typically 45 to 65% narrower than HSE06's, which may itself be too wide."]}, "run_times": {"this_property": ["HSE06 single point (20 atoms, 24 k-points): 57 s on 16 vCPUs (Intel Xeon).", "HSE06 DFPT permittivity and Born charges with their ground state (20 atoms, 24 k-points, further k-points of its own for the field's response): 3.9 min on 32 vCPUs (Intel Xeon).", "Together these used 2.3 vCPU-hours."]}}